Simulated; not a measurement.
{"series": "Core levels after adsorption of light diatomic gases on bare Mo(110)", "what_changes": "the molecule", "about": "These values are gathered from the members' own records, and the series may have further members that aren't given here. A pair of members is compared in the methods that have both. The methods disagree on it if two put it in opposite orders, each by more than any stated margin, and it's otherwise too close to tell if one is within that margin. Signs are counted likewise. A percentage is null where the mean size is within the margin. Agreement between methods doesn't show that they're right.", "quantities": [{"quantity": "shift from the substrate's own line, of a surface atom that the species has changed, in eV", "methods_and_checks": ["Plane-wave PAW DFT in VASP 6.6.1, as the difference of total energies with and without a core hole, corrected on a surface for the hole's periodic images. Each functional takes the same structure, which r²SCAN+rVV10 in our DFT code relaxed, mostly from a learned potential's proposal. Each element's binding energies are tied to one measured line, so the functionals' agreement on their size shows little, and it's their changes between members that test them. The runs have a frozen core, and on our test molecules r²SCAN's 2p shifts of Al, Si, P and S were on average 6 to 7% larger than all-electron PySCF's, by up to 0.6 eV, and some metals' were off by as large a share or more. A small shift whose initial- and final-state parts nearly cancel can be off by a larger one. A member with unlike atoms of an element gives the sort that its note names. Unless the quantity names an element, that atom can be of another element from one member to the next, as the one that binds comes first. Outside metals each face has its own zero, its vacuum level, so a change of binding energy between faces includes that of their potentials, and spectra wouldn't show it as it stands. Members can differ in their site and coverage, and their own records have the known errors."], "members": [{"member": "H2", "note": "3d5/2 of surface Mo bonded to 2 H and 10 Mo", "r²SCAN": -0.34, "RPBE": -0.34, "PBEsol": -0.34}, {"member": "N2", "note": "3d5/2 of surface Mo bonded to 10 Mo, and to N of the species", "r²SCAN": 0.05, "RPBE": 0.02, "PBEsol": 0.03}, {"member": "CO", "note": "3d5/2 of surface Mo bonded to 10 Mo, and to C of the species", "r²SCAN": -0.11, "RPBE": -0.13, "PBEsol": -0.14}, {"member": "NO", "note": "3d5/2 of surface Mo bonded to 10 Mo, and to N of the species", "r²SCAN": -0.12, "RPBE": -0.15, "PBEsol": -0.15}], "agreement": {"margin": 0.1, "all methods": {"on_each_member's_sign": {"agree": 3, "disagree": 0, "too_close_to_tell": 1}, "on_each_pair's_order": {"agree": 5, "disagree": 0, "too_close_to_tell": 1}}, "RPBE against r²SCAN": {"on_each_member's_sign": {"agree": 3, "disagree": 0, "too_close_to_tell": 1}, "on_each_pair's_order": {"agree": 5, "disagree": 0, "too_close_to_tell": 1}, "mean_difference": -0.02, "mean_absolute_difference_as_percent_of_the_mean_size": 12.9, "mean_absolute_difference_in_changes_between_members_as_percent_of_their_mean_size": 8.5}, "PBEsol against r²SCAN": {"on_each_member's_sign": {"agree": 3, "disagree": 0, "too_close_to_tell": 1}, "on_each_pair's_order": {"agree": 5, "disagree": 0, "too_close_to_tell": 1}, "mean_difference": -0.02, "mean_absolute_difference_as_percent_of_the_mean_size": 12.9, "mean_absolute_difference_in_changes_between_members_as_percent_of_their_mean_size": 8.5}}}, {"quantity": "N 1s binding energy from the Fermi level, in eV", "methods_and_checks": ["Plane-wave PAW DFT in VASP 6.6.1, as the difference of total energies with and without a core hole, corrected on a surface for the hole's periodic images. Each functional takes the same structure, which r²SCAN+rVV10 in our DFT code relaxed, mostly from a learned potential's proposal. Each element's binding energies are tied to one measured line, so the functionals' agreement on their size shows little, and it's their changes between members that test them. The runs have a frozen core, and on our test molecules r²SCAN's 2p shifts of Al, Si, P and S were on average 6 to 7% larger than all-electron PySCF's, by up to 0.6 eV, and some metals' were off by as large a share or more. A small shift whose initial- and final-state parts nearly cancel can be off by a larger one. A member with unlike atoms of an element gives the sort that its note names. Unless the quantity names an element, that atom can be of another element from one member to the next, as the one that binds comes first. Outside metals each face has its own zero, its vacuum level, so a change of binding energy between faces includes that of their potentials, and spectra wouldn't show it as it stands. Members can differ in their site and coverage, and their own records have the known errors."], "members": [{"member": "N2", "note": "1s of N in N2, bonded to N, and to 3 Mo of the surface", "r²SCAN": 398.35, "RPBE": 398.41, "PBEsol": 398.63}, {"member": "NO", "note": "1s of N in NO, bonded to O, and to 3 Mo of the surface", "r²SCAN": 398.04, "RPBE": 398.12, "PBEsol": 398.34}], "agreement": {"margin": 0.1, "all methods": {"on_each_member's_sign": {"agree": 2, "disagree": 0}, "on_each_pair's_order": {"agree": 1, "disagree": 0}}, "RPBE against r²SCAN": {"on_each_member's_sign": {"agree": 2, "disagree": 0}, "on_each_pair's_order": {"agree": 1, "disagree": 0}, "mean_difference": 0.07, "mean_absolute_difference_as_percent_of_the_mean_size": 0.0, "mean_absolute_difference_in_changes_between_members_as_percent_of_their_mean_size": 6.5}, "PBEsol against r²SCAN": {"on_each_member's_sign": {"agree": 2, "disagree": 0}, "on_each_pair's_order": {"agree": 1, "disagree": 0}, "mean_difference": 0.29, "mean_absolute_difference_as_percent_of_the_mean_size": 0.1, "mean_absolute_difference_in_changes_between_members_as_percent_of_their_mean_size": 6.5}}}, {"quantity": "shift of the named atom's line from the free molecule's, in eV", "methods_and_checks": ["Plane-wave PAW DFT in VASP 6.6.1, as the difference of total energies with and without a core hole, corrected on a surface for the hole's periodic images. Each functional takes the same structure, which r²SCAN+rVV10 in our DFT code relaxed, mostly from a learned potential's proposal. Each element's binding energies are tied to one measured line, so the functionals' agreement on their size shows little, and it's their changes between members that test them. The runs have a frozen core, and on our test molecules r²SCAN's 2p shifts of Al, Si, P and S were on average 6 to 7% larger than all-electron PySCF's, by up to 0.6 eV, and some metals' were off by as large a share or more. A small shift whose initial- and final-state parts nearly cancel can be off by a larger one. A member with unlike atoms of an element gives the sort that its note names. Unless the quantity names an element, that atom can be of another element from one member to the next, as the one that binds comes first. Outside metals each face has its own zero, its vacuum level, so a change of binding energy between faces includes that of their potentials, and spectra wouldn't show it as it stands. Members can differ in their site and coverage, and their own records have the known errors."], "members": [{"member": "N2", "note": "1s of N in N2, bonded to N, and to 3 Mo of the surface; counted from free N2's N bonded to N", "r²SCAN": -6.89, "RPBE": -6.82, "PBEsol": -6.52}, {"member": "CO", "note": "1s of O in CO, bonded to C, and to 2 Mo of the surface; counted from free CO's O bonded to C", "r²SCAN": -6.37, "RPBE": -6.45, "PBEsol": -6.18}], "agreement": {"margin": 0.1, "all methods": {"on_each_member's_sign": {"agree": 2, "disagree": 0}, "on_each_pair's_order": {"agree": 1, "disagree": 0}}, "RPBE against r²SCAN": {"on_each_member's_sign": {"agree": 2, "disagree": 0}, "on_each_pair's_order": {"agree": 1, "disagree": 0}, "mean_difference": -0.005, "mean_absolute_difference_as_percent_of_the_mean_size": 1.1, "mean_absolute_difference_in_changes_between_members_as_percent_of_their_mean_size": 28.8}, "PBEsol against r²SCAN": {"on_each_member's_sign": {"agree": 2, "disagree": 0}, "on_each_pair's_order": {"agree": 1, "disagree": 0}, "mean_difference": 0.28, "mean_absolute_difference_as_percent_of_the_mean_size": 4.2, "mean_absolute_difference_in_changes_between_members_as_percent_of_their_mean_size": 34.6}}}, {"quantity": "O 1s binding energy from the Fermi level, in eV", "methods_and_checks": ["Plane-wave PAW DFT in VASP 6.6.1, as the difference of total energies with and without a core hole, corrected on a surface for the hole's periodic images. Each functional takes the same structure, which r²SCAN+rVV10 in our DFT code relaxed, mostly from a learned potential's proposal. Each element's binding energies are tied to one measured line, so the functionals' agreement on their size shows little, and it's their changes between members that test them. The runs have a frozen core, and on our test molecules r²SCAN's 2p shifts of Al, Si, P and S were on average 6 to 7% larger than all-electron PySCF's, by up to 0.6 eV, and some metals' were off by as large a share or more. A small shift whose initial- and final-state parts nearly cancel can be off by a larger one. A member with unlike atoms of an element gives the sort that its note names. Unless the quantity names an element, that atom can be of another element from one member to the next, as the one that binds comes first. Outside metals each face has its own zero, its vacuum level, so a change of binding energy between faces includes that of their potentials, and spectra wouldn't show it as it stands. Members can differ in their site and coverage, and their own records have the known errors."], "members": [{"member": "CO", "note": "1s of O in CO, bonded to C, and to 2 Mo of the surface", "r²SCAN": 531.64, "RPBE": 531.65, "PBEsol": 531.82}, {"member": "NO", "note": "1s of O in NO, bonded to N, and to 2 Mo of the surface", "r²SCAN": 531.33, "RPBE": 531.38, "PBEsol": 531.57}], "agreement": {"margin": 0.1, "all methods": {"on_each_member's_sign": {"agree": 2, "disagree": 0}, "on_each_pair's_order": {"agree": 1, "disagree": 0}}, "RPBE against r²SCAN": {"on_each_member's_sign": {"agree": 2, "disagree": 0}, "on_each_pair's_order": {"agree": 1, "disagree": 0}, "mean_difference": 0.03, "mean_absolute_difference_as_percent_of_the_mean_size": 0.0, "mean_absolute_difference_in_changes_between_members_as_percent_of_their_mean_size": 12.9}, "PBEsol against r²SCAN": {"on_each_member's_sign": {"agree": 2, "disagree": 0}, "on_each_pair's_order": {"agree": 1, "disagree": 0}, "mean_difference": 0.21, "mean_absolute_difference_as_percent_of_the_mean_size": 0.0, "mean_absolute_difference_in_changes_between_members_as_percent_of_their_mean_size": 19.4}}}]}